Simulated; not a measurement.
{"formula": "K3AgPu2O9", "space_group": "P-3m1", "property": "orbital make-up of the electronic states", "method": {"name": "r²SCAN+U (U = 1 eV on Pu), with Löwdin's projections of the states", "program": "dft", "known_error": "We haven't tested it with a U on an f shell, and without a U another choice of orbitals often changes a share by 10 to 60% of itself, and typically moves a centre by 0.1 eV, or by 0.3 for an early metal's d and 0.7 for a metal's p."}, "notes": ["The DFT code projects the states on free atoms' orbitals, made orthogonal by Löwdin's method, and our own script averages over energy, so counts and shares are approximate.", "A shell's centre is the mean energy of the middle 80% of its filled states, over all its element's atoms, and its marks are the means around their 10% and 90% points. Its count includes its share of the bonds, so a formally empty shell has one too.", "What a shell has below the lowest energy that is counted, as in the 2s bands of N, O and F, is left out, so its count can be short.", "Energies are from the valence-band top, and states are counted down to −12 eV, or −17 for K 3p. A shell may have gaps between its marks, so its centre is a mean and needn't be a level. Weight in a distant band can pull a mark far out, and the centre too.", "The U lowers the filled states of the shell that it acts on and raises the empty ones, so these figures depend on its size.", "In reality the 5f states of Pu are much changed by spin–orbit coupling and by correlation, which are left out, so their figures are only a rough guide.", "The shares of the highest filled and the lowest empty state are means over any states that are degenerate with them. Those within 0.3 eV can differ, since a flatter band nearby can outweigh that state.", "The rest of the states lies in shells that aren't named, such as most elements' outer s, or in no orbital, as between the atoms. Most metals' empty p shells aren't projected on, so their neighbours' counts and shares take in part of that weight.", "The d shell of Pu is wide enough to take in part of the neighbours' states, so its weight in the filled states can be too high.", "The remaining notes are on the crystal's structure and ground state.", "With spin–orbit coupling a gap in r²SCAN+U is usually too narrow, so it needn't be nearer the real one than the gap without.", "r²SCAN+U can choose the wrong magnetic order, or give one to a crystal that really has none."], "caution": "The crystal's structure or ground state is in some doubt; see the notes after the results.", "structure": {"cell": {"a": 5.969, "c": 7.382}, "sites": [["K", "1a", 0, 0, 0], ["K", "2d", "1/3", "2/3", 0.3498], ["Ag", "1b", 0, 0, 0.5], ["Pu", "2d", "1/3", "2/3", 0.8353], ["O", "3e", 0.5, 0, 0], ["O", "6i", 0.1798, 0.8202, 0.686]], "relaxed_in": "r²SCAN+U (U = 1 eV on Pu)", "starting_structure": "a calculated one from the Alexandria database"}, "values": {"filled_shells": {"K 3p": {"electrons_per_atom": 6.0, "centre_eV": -12.24, "lower_mark_eV": -12.3, "upper_mark_eV": -12.2}, "Ag 4d": {"electrons_per_atom": 9.6, "centre_eV": -2.08, "lower_mark_eV": -4.1, "upper_mark_eV": -0.3}, "Pu 6d": {"electrons_per_atom": 1.6, "centre_eV": -3.85, "lower_mark_eV": -4.7, "upper_mark_eV": -2.6}, "Pu 5f": {"electrons_per_atom": 4.7, "centre_eV": -2.56, "lower_mark_eV": -3.9, "upper_mark_eV": -0.9}, "O 2p": {"electrons_per_atom": 4.6, "centre_eV": -2.76, "lower_mark_eV": -4.5, "upper_mark_eV": -1.0}}, "shares_within_0.3_eV_of_the_valence_band_top_percent": {"O 2p": 38, "Ag 4d": 36, "Pu 5f": 19, "Pu 6d": 1, "the rest": 6}, "shares_within_0.3_eV_of_the_conduction_band_bottom_percent": {"Pu 5f": 77, "O 2p": 17, "Pu 6d": 2, "Ag 4d": 1, "the rest": 3}, "shares_of_the_highest_filled_state_percent": {"O 2p": 39, "Ag 4d": 35, "Pu 5f": 19, "the rest": 6}, "shares_of_the_lowest_empty_state_percent": {"Pu 5f": 84, "O 2p": 10, "Pu 6d": 4, "the rest": 2}}, "ground_state": {"method": "r²SCAN+U", "program": "dft", "energy_above_hull_meV_per_atom": 74, "magnetic_order": "antiferromagnetic"}, "notes_on_the_results": {"notes": ["The highest energy at which K 3p holds most of the states is −12.12 eV, and the next band begins 6.85 eV above that.", "The remaining notes are on the crystal's structure and ground state.", "The ground state's moments on plutonium are the spins alone, without the orbital moments that spin–orbit coupling brings. The real moments on plutonium, and their order, may be quite different, or they may vanish.", "The electrons with a U may settle in several states, and this is the lowest that a search found in this cell."]}, "run_times": {"this_property": ["r²SCAN+U single point with density of states (15 atoms, 100 k-points, 968-point k-mesh for the density of states, spin-polarised): 71 s on 16 vCPUs (Intel Xeon)."]}}